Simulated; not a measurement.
{"formula": "BaCu4S3", "space_group": "Cmcm", "property": "point defect", "of": {"defect": "P on S's site", "site": ["S", "4c", 0, 0.9422, 0.25]}, "method": {"name": "HSE06 supercell at one k-point, with the atoms held where r²SCAN left them after a search in PBEsol, and corrected for its size", "program": "VASP 6.6.1, with our DFT code for the band gap and the permittivities, and pydefect 0.10.1 for the correction", "known_error": "Only two deep acceptors' levels were checked, which were 0.06 and 0.13 eV deeper than measured."}, "notes": ["Only the nearest neighbours are listed, so longer bonds may be left out.", "The remaining notes are on the crystal's structure and ground state.", "r²SCAN puts Cu's and Ag's filled d levels too high, so such a compound's gap is typically 0.6 to 1.1 eV too narrow, and can close."], "caution": "Some of these results are doubtful; see the notes after them.", "values": {"host_band_gap_eV": 0.88, "stable_charges": [0, -1], "transition_levels": [{"charges": "0/-1", "above_valence_band_eV": null, "below_conduction_band_eV": null}]}, "structure": {"cell": {"a": 3.93, "b": 14.476, "c": 10.099}, "sites": [["Ba", "4c", 0, 0.2544, 0.25], ["Cu", "8f", 0, 0.092, 0.5218], ["Cu", "8f", 0, 0.5026, 0.1267], ["S", "4c", 0, 0.9422, 0.25], ["S", "8f", 0, 0.3504, 0.5513]], "relaxed_in": "r²SCAN", "starting_structure": "a measured one from the Crystallography Open Database"}, "ground_state": {"method": "r²SCAN", "program": "our DFT code", "energy_above_hull_meV_per_atom": 9, "magnetic_order": "none"}, "notes_on_the_results": {"notes": ["The perfect crystal gains by a distortion that a defect or a carrier set off in another calculation, so it is probably unstable at 0 K, and these numbers are for the undistorted form.", "Charges from +1 to −1 were calculated, in a supercell of 80 atoms whose images lie 10.1 Å apart. There, at one mean-value k-point, away from Γ, VASP relaxed nine defect structures with PBEsol, and then, with r²SCAN, the best at each charge that the defect held. A relaxation stops, often at its first step in the second functional, once it is predicted to gain under 4 meV more in the first or 8 meV in the second, and that gain is counted. One that runs out of steps may have up to 50 meV left. The size correction (after Kumagai and Oba) uses a static permittivity of 14 to 29 by axis, from our DFT code's perturbation theory with r²SCAN. That functional gives this crystal a direct gap of only 0.46 eV, so the permittivity is a rough one, from a coarse k-mesh that avoids the points of high symmetry. Of two sites it is on the one that is lowest at a charge of −1, by 0.54 eV in PBEsol. Its other charges were started only there, and on another site its levels may differ.", "VASP then ran HSE06 on two of the defect's structures and on the perfect cell, with the atoms held. Those are the states that were stable in r²SCAN or might become so, and the hybrid hasn't tested any other charge. The valence-band top is the perfect cell's highest level, moved by r²SCAN's step from its k-point to the true top, and the gap of 0.9 eV is HSE06's by our DFT code.", "A carrier is widely spread in the hybrid. In so small a cell its exchange with itself and the size correction then make its level too deep, so that isn't settled. In our tests such acceptors came out 0.15 to 0.35 eV deeper than measured.", "As the Fermi level rises through the gap, the defect's charge goes from 0 to −1. (0/−1) isn't settled, and came out 0.23 eV above the valence-band top and 0.65 eV below the conduction-band bottom. No positive state was found to be stable in the gap.", "Counting from the valence-band top, the study from r²SCAN's energies, in the same gap, has (0/−1) shallow, about 0.015 eV from the valence-band top by a hydrogen-like model.", "At a charge of −1, it has 6 Cu at 2.31 to 2.36 Å and 2 Ba at 3.32 Å, where S had 6 Cu at 2.36 to 2.48 Å and 2 Ba at 3.35 Å. At a charge of 0, with one unpaired electron, it has 6 Cu at 2.27 to 2.40 Å and 2 Ba at 3.37 Å, where S had 6 Cu at 2.36 to 2.48 Å and 2 Ba at 3.35 Å.", "At a charge of 0 a carrier has a wide orbital, which in so small a cell gains up to 0.09 eV too much by exchange with itself, so it may be bound that much less."]}, "run_times": {"this_property": ["Our DFT code, r²SCAN single point (16 atoms, 48 k-points): 18 s on 4 vCPUs (AMD EPYC).", "Our DFT code, HSE06 single point with band energies (16 atoms, 81 k-points, bands at 1 k-point): 3.9 min on 16 vCPUs (AMD EPYC).", "Our DFT code, HSE06 single point (16 atoms, 81 k-points): 3.2 min on 16 vCPUs (AMD EPYC).", "Our DFT code, r²SCAN single point with band energies (16 atoms, 81 k-points, bands at 4 k-points): 20 s on 4 vCPUs (AMD EPYC).", "Our DFT code, r²SCAN DFPT permittivity and Born charges with their ground state (16 atoms, 48 k-points): 6.2 min on 16 vCPUs (AMD EPYC).", "Our DFT code, r²SCAN DFPT Γ-point phonons with their ground state (16 atoms, 48 k-points): 50 min on 16 vCPUs (AMD EPYC).", "pydefect, finite-size charge corrections, 9 runs: 2 to 3 s each on 4 vCPUs, summing to 21 s.", "Its runs, timed or not, include those on the perfect crystal, and the semilocal search for the defect's structures."]}}